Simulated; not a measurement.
{"formula": "ErCu4Cd", "space_group": "F-43m", "property": "plasma frequency and Fermi velocity", "method": {"name": "r²SCAN", "program": "Our DFT code and BoltzTraP2 26.3.1", "known_error": "In our tests on 28 metals, its plasma frequencies missed the measured ones by 13% in the median and were mostly too high, most of all in the magnets Fe and FeSn, at 1.7 and 2.6 times the measured."}, "notes": ["BoltzTraP2 interpolated the bands from 1240 irreducible k-points. The sums over the Fermi surface are at 300 K, without spin–orbit coupling. The plasma frequency is Drude's, unscreened. All electrons are taken to have one mean free path λ, which isn't calculated. Correlations that make electrons heavier are left out.", "The remaining notes are on the crystal's structure and ground state.", "Er is calculated as trivalent, with its 4f electrons held in the core, so their moment and levels are left out. Its PAW file is pslibrary's, regenerated with an added f projector that was set by agreement with VASP."], "structure": {"cell": {"a": 7.107}, "sites": [["Er", "4a", 0, 0, 0], ["Cu", "16e", 0.6243, 0.6243, 0.6243], ["Cd", "4c", 0.25, 0.25, 0.25]], "relaxed_in": "r²SCAN", "starting_structure": "a measured one from the Crystallography Open Database"}, "values": {"plasma_frequency_eV": 4.84, "rms_fermi_velocity_1e5_m_per_s": 5.56, "resistivity_times_mean_free_path_1e-16_ohm_m2": 12.1}, "ground_state": {"method": "r²SCAN", "program": "our DFT code", "energy_above_hull_meV_per_atom": 0, "magnetic_order_without_4f_moments": "none"}, "notes_on_the_results": {"notes": ["On their own k-mesh, these sums have 0.43 states per eV and atom at the Fermi level."]}, "run_times": {"this_property": ["Our DFT code, r²SCAN single point with band energies, 7 runs (6 atoms, 8×8×8 k-mesh): from 11 s (bands at 35 k-points) to 28 s (bands at 320 k-points) on 4 vCPUs (AMD EPYC), summing to 2.5 min.", "Our DFT code, r²SCAN single point with band energies, 2 runs (6 atoms, 8×8×8 k-mesh): 11 s (bands at 511 k-points) and 19 s (bands at 1,240 k-points) on 16 vCPUs.", "BoltzTraP2, band interpolation and Boltzmann transport, 5 runs (6 atoms, 4 bands): from 6 s (35 irreducible k-points) to 20 s (1,240 irreducible k-points) on 4 vCPUs (Intel Xeon), summing to 47 s.", "Together these used 21 vCPU-minutes."]}}